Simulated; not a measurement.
{"formula": "AuIn2PuO8", "space_group": "C2/m", "property": "band gap", "method": {"name": "HSE06, without phonons or spin–orbit coupling", "program": "dft", "known_error": "We have no test on such magnets, and in our tests on four magnetic dioxides of actinides HSE06 missed the measured gap by 0.3 eV on average."}, "notes": ["Whether the gap is direct is judged in the zone of the magnetic cell, which is twice as large as the crystal's primitive cell and folds its bands.", "Spin–orbit coupling, which is left out, splits a partly filled f shell, and may change this gap markedly.", "The remaining notes are on the crystal's structure and ground state.", "A partly filled 5f shell has several states in r²SCAN, and a calculation can end in one that is up to 0.1 eV per atom above the lowest, with another gap and another ranking of the magnetic orders.", "r²SCAN puts the filled 5f levels of plutonium too high and the empty ones too low, so the real gap may be much wider than r²SCAN's, as it was by 1.5 to 2 eV in our tests of three dioxides.", "r²SCAN can choose the wrong magnetic order, or give one to a crystal that really has none."], "caution": "The crystal's structure or ground state is in some doubt; see the notes after the results.", "values": {"band_gap_eV": 2.04, "gap_type": "indirect, but nearly direct", "least_direct_gap_eV": 2.06, "band_gap_with_spin_orbit_eV": null}, "structure": {"cell": {"a": 7.199, "b": 6.665, "c": 6.76, "beta": 97.07}, "sites": [["Au", "2a", 0, 0, 0], ["In", "4i", 0.4684, 0, 0.2383], ["Pu", "2c", 0, 0, 0.5], ["O", "4g", 0, 0.3008, 0], ["O", "4h", 0, 0.3027, 0.5], ["O", "4i", 0.1721, 0, 0.2526], ["O", "4i", 0.213, 0, 0.6764]], "relaxed_in": "r²SCAN", "starting_structure": "a calculated one from the Alexandria database"}, "ground_state": {"method": "r²SCAN", "program": "dft", "energy_above_hull_meV_per_atom": 81, "band_gap_eV": 0.77, "band_gap_with_spin_orbit_eV": 0.75, "magnetic_order": "antiferromagnetic"}, "notes_on_the_results": {"notes": ["HSE06 with spin–orbit coupling isn't set up here for magnets. The change that the coupling makes in r²SCAN would leave a gap of 2.03 eV, but what it does to this partly filled shell there needn't hold in HSE06.", "The remaining notes are on the crystal's structure and ground state.", "The ground state's moments on plutonium are the spins alone, without the orbital moments that spin–orbit coupling brings. The real moments on plutonium, and their order, may be quite different, or they may vanish."]}, "run_times": {"this_property": ["HSE06 single point with band energies, 2 runs (24 atoms, 30 k-points, bands at 8 k-points, spin-polarised): 16 to 21 min each on 16 vCPUs (Intel Xeon).", "PBEsol+U single point, 2 runs (24 atoms, 12 k-points, spin-polarised): 22 to 33 s each on 4 vCPUs (Intel Xeon).", "PBEsol+U search for the lowest filling of the orbitals (24 atoms, 12 k-points, spin-polarised, light settings): 79 s on 4 vCPUs (Intel Xeon).", "Together these used 10 vCPU-hours."]}}